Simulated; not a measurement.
{"material": "amorphous SiO₂/largely crystalline HfO₂ with an oxide layer of 50% Pm and 50% Zr, at 3.6×10¹⁴ cations/cm²", "family": "thinner and thicker dipole layers between amorphous silica and largely crystalline hafnia", "design": {"dopant": "Pm", "codopant": "Zr", "share": 50, "cations": 4}, "added_cations_1e14_per_cm2": {"Pm": 1.81, "Zr": 1.81}, "method": "Learned potentials made this structure. NEP89 quenched the two films, and PET-MAD relaxed them, and then, with every mass set to 25 u, melted the middle of the stack at 5000 K, held it at 3200 K for 4.5 ps, cooled it to 1400 K in 9 ps and then to 100 K, and relaxed it. r²SCAN in our DFT code at 500 eV (PAW, Γ point, dipole correction) then relaxed it for up to 12 steps, towards 0.12 eV/Å. Atoms tagged 0 stayed where the potentials put them, and those tagged 2 moved as one body. The undoped stacks' and crystalline oxides' values were calculated beforehand in our DFT code, with the same PAW files. A threshold shift is the vacuum step of a blank, which is the same stack with a layer of HfO₂, less this stack's. The learned potential is poor for open 4f shells, so it melted La in place of Pm, and only the DFT relaxation tells the two apart. There Pm is trivalent, with its 4f electrons held in the core, so their levels are left out of the gap. The blank's layer has as many cations as this one. What HSE06 adds to the blank is taken from a blank with eight. No cell was tested for whether bonds still join the silica to the hafnia.", "check_against_measurements": "At this dose the method failed its check. With La, Al and Y, mean shifts from the blank were 0.165 V off, where predicting no shift gives 0.166, though the three came out in the measured order. From the stack with no layer, which wasn't the check's zero, they were 0.05 V off. The measured values were interpolated or scaled from other doses, and the other elements and quantities are unchecked at this one. No measured shift was compared for Pm. No measured shift was compared for Zr.", "limits": "There is no silicon channel, gate metal or fixed charge, and the layer was put at the interface by hand. The potentials have no explicit long-range electrostatics. PET-MAD's energies favour large dipoles more than r²SCAN's do, so it probably exaggerates differences between layers. The slab's free faces can set its gap. The melt's height is fixed by an assumed volume for each oxide, which the added thickness mostly repeats.", "note": "This is one small glass. Its step scatters from glass to glass by 0.6 to 1.2 V, depending on the layer, so only the mean of many is a prediction. A state's shares are as our DFT code divides it among the atoms, and another division would give other shares.", "caution": "Some of these results are doubtful; see the notes after them.", "zero_of_the_shifts": "The blank only adds HfO₂ to HfO₂, which should shift nothing, yet its vacuum step lies 0.21 ± 0.05 V from that of the stack with no layer, for an unknown cause. So the zero of these shifts is unsure by about that much, and those from the blank were mostly more negative than the measured ones.", "threshold_shift_of_all_cells_V": {"mean": -0.258, "standard_error": 0.069, "cells": 127, "mean_from_the_stack_with_no_layer": -0.045}, "r2SCAN": {"vacuum_step_hafnia_less_silica_eV": -0.122, "slab_gap_eV": 3.988, "highest_filled_state_shares": {"O": 0.94, "Si": 0.01, "Hf": 0.03, "Pm": 0.02, "Zr": 0.0}, "lowest_empty_state_shares": {"O": 0.65, "Si": 0.32, "Hf": 0.0, "Pm": 0.02, "Zr": 0.01}, "threshold_shift_V": -1.58, "largest_force_left_eV_per_angstrom": 0.12, "dopants": {"Pm": {"effective_coordination_number": 5.29, "oxygen_bond_angstrom": 2.355, "share_of_its_oxygens_on_Si": 0.5, "share_of_its_oxygens_on_Hf": 0.75}, "Zr": {"effective_coordination_number": 5.14, "oxygen_bond_angstrom": 2.068, "share_of_its_oxygens_on_Si": 0.55, "share_of_its_oxygens_on_Hf": 0.73}}, "Si_O_Si_bridges": 40, "oxygens_on_one_Si": 15, "O_O_bonds": 0}, "structure_from_the_learned_potentials": {"cell_angstrom": [10.5, 10.5, 28.0], "elements": "O Si Si O O Si Si O O Si O O Si O O O O O Si O O O O O O O O O Si O O Si O O O Si Si O O O Si O O O Si O O Si O O Si Si Si O Si O O O O Si O O Si Si Si O Si Si O O O O O O Hf O Hf Hf O O O O Hf Hf O Hf O O O O O O Hf Hf O O Hf Hf O O Hf O O Hf Hf O O O O Hf Hf O O Hf O O Hf O O O O O Hf O O Hf O Hf O Hf O O O O Hf O O O Hf O O O O Hf O O O O Pm Zr Zr O O O Pm", "tags": "01110100000101101000111101010101000000001111011110100011100101011101100111221122212122111222121122112212222111121121112212121211122222121122112111111111111", "positions_angstrom": [[0.079, 10.281, 7.654], [1.182, 3.569, 11.401], [5.879, 5.982, 9.989], [1.034, 3.77, 9.804], [1.404, 2.57, 7.45], [7.14, 3.572, 9.0], [5.028, 10.358, 7.018], [2.867, 2.865, 5.34], [10.083, 4.404, 7.674], [9.795, 4.608, 6.062], [2.537, 8.238, 8.422], [8.594, 3.198, 9.635], [1.362, 2.436, 5.829], [8.282, 7.994, 11.588], [4.974, 0.994, 11.004], [9.0, 10.304, 5.495], [6.47, 7.455, 9.685], [5.268, 10.115, 8.597], [1.043, 3.939, 8.25], [8.203, 4.44, 5.711], [8.574, 9.19, 9.203], [5.779, 5.561, 11.523], [10.33, 2.66, 11.72], [0.628, 8.888, 10.217], [4.459, 1.349, 6.715], [10.371, 8.935, 12.968], [0.972, 0.906, 5.438], [6.924, 9.418, 16.77], [0.024, 10.211, 6.016], [2.659, 3.008, 11.685], [4.045, 9.175, 6.485], [6.204, 1.98, 11.337], [6.815, 3.069, 7.494], [0.403, 8.743, 5.495], [2.076, 5.134, 7.855], [9.358, 0.05, 8.706], [3.682, 5.298, 8.077], [0.218, 3.483, 5.302], [10.279, 6.094, 5.612], [7.656, 1.917, 5.375], [5.658, 9.21, 15.693], [9.51, 6.275, 12.979], [1.104, 4.994, 12.15], [5.683, 2.808, 12.603], [0.621, 7.326, 6.235], [4.279, 5.503, 9.587], [5.589, 0.055, 14.826], [5.016, 10.057, 10.23], [6.495, 9.67, 10.811], [2.228, 7.192, 6.025], [9.166, 7.848, 12.928], [4.264, 2.882, 6.186], [7.805, 0.562, 6.24], [8.265, 0.832, 7.785], [9.127, 2.143, 10.755], [6.052, 2.96, 10.027], [6.893, 5.153, 9.02], [6.435, 10.212, 6.236], [4.238, 3.925, 7.443], [0.262, 5.392, 13.506], [4.31, 6.599, 7.324], [3.699, 9.314, 10.647], [3.308, 7.849, 7.034], [2.195, 7.585, 14.498], [1.022, 8.324, 8.857], [9.853, 0.926, 9.944], [7.058, 3.302, 5.923], [7.513, 8.554, 10.299], [6.039, 7.803, 15.021], [5.545, 3.432, 5.306], [0.199, 7.421, 7.82], [9.719, 2.953, 16.682], [4.16, 4.834, 13.803], [8.933, 0.798, 14.809], [4.177, 3.804, 21.172], [0.295, 3.807, 22.647], [5.518, 8.888, 18.521], [5.456, 5.597, 18.571], [5.592, 5.559, 20.69], [3.062, 5.554, 20.884], [2.736, 0.303, 22.695], [1.929, 9.517, 18.25], [6.84, 2.053, 22.273], [10.482, 5.529, 18.5], [8.314, 5.554, 20.885], [6.841, 9.053, 22.273], [4.455, 9.104, 16.785], [1.913, 2.233, 18.262], [7.172, 3.051, 15.136], [7.986, 7.303, 22.697], [5.546, 3.807, 22.645], [5.589, 2.057, 20.687], [2.939, 3.649, 17.235], [1.592, 9.052, 22.274], [7.79, 1.605, 11.521], [9.657, 3.784, 19.064], [1.591, 5.553, 22.275], [4.178, 7.304, 21.174], [8.582, 8.248, 14.42], [2.041, 2.814, 15.651], [1.591, 2.053, 22.273], [0.295, 0.307, 22.646], [6.8, 4.104, 18.286], [9.428, 3.804, 21.173], [9.427, 7.306, 21.173], [0.294, 7.309, 22.649], [0.34, 2.058, 20.689], [0.998, 0.661, 14.043], [6.722, 7.183, 18.036], [5.032, 5.967, 15.128], [7.974, 4.037, 16.657], [3.064, 9.053, 20.885], [9.635, 8.629, 16.704], [7.155, 1.185, 15.543], [7.986, 0.303, 22.695], [4.437, 2.169, 16.972], [0.243, 2.262, 15.02], [4.311, 3.826, 19.06], [2.736, 7.301, 22.697], [3.063, 2.056, 20.884], [7.027, 5.623, 15.701], [8.313, 9.055, 20.885], [0.09, 9.181, 18.44], [2.737, 3.803, 22.698], [9.885, 7.357, 19.081], [9.427, 0.305, 21.172], [4.873, 0.292, 18.976], [5.637, 2.175, 18.517], [9.603, 0.316, 19.074], [4.176, 0.305, 21.172], [5.544, 0.308, 22.646], [0.342, 5.559, 20.69], [8.313, 2.055, 20.883], [5.544, 7.307, 22.648], [10.488, 1.988, 18.349], [0.341, 9.057, 20.689], [4.487, 5.13, 16.847], [0.333, 0.62, 16.671], [6.842, 5.553, 22.274], [5.592, 9.057, 20.69], [1.69, 5.134, 17.749], [1.559, 8.849, 15.321], [7.987, 3.803, 22.697], [10.215, 9.681, 14.964], [9.16, 5.763, 16.974], [4.382, 7.33, 19.067], [7.269, 1.691, 17.459], [10.291, 4.02, 14.184], [2.721, 0.304, 16.604], [4.379, 4.156, 12.064], [7.962, 7.407, 16.305], [1.13, 6.335, 14.481], [2.586, 8.062, 13.018], [3.487, 7.115, 15.302], [1.944, 9.886, 12.042]]}, "structure_after_r2SCAN": {"cell_angstrom": [10.5, 10.5, 28.0], "elements": "O Si Si O O Si Si O O Si O O Si O O O O O Si O O O O O O O O O Si O O Si O O O Si Si O O O Si O O O Si O O Si O O Si Si Si O Si O O O O Si O O Si Si Si O Si Si O O O O O O Hf O Hf Hf O O O O Hf Hf O Hf O O O O O O Hf Hf O O Hf Hf O O Hf O O Hf Hf O O O O Hf Hf O O Hf O O Hf O O O O O Hf O O Hf O Hf O Hf O O O O Hf O O O Hf O O O O Hf O O O O Pm Zr Zr O O O Pm", "tags": "01110100000101101000111101010101000000001111011110100011100101011101100111221122212122111222121122112212222111121121112212121211122222121122112111111111111", "positions_angstrom": [[0.079, 10.281, 7.654], [1.139, 3.685, 11.417], [5.901, 6.005, 9.965], [1.051, 3.798, 9.803], [1.404, 2.57, 7.45], [7.159, 3.615, 8.983], [5.028, 10.358, 7.018], [2.867, 2.865, 5.34], [10.083, 4.404, 7.674], [9.795, 4.608, 6.062], [2.537, 8.238, 8.422], [8.614, 3.232, 9.599], [1.362, 2.436, 5.829], [8.224, 8.064, 11.658], [4.974, 1.091, 10.921], [9.0, 10.304, 5.495], [6.485, 7.481, 9.672], [5.268, 10.115, 8.597], [1.043, 3.939, 8.25], [8.203, 4.44, 5.711], [8.537, 9.243, 9.267], [5.823, 5.589, 11.5], [10.311, 2.728, 11.702], [0.614, 8.833, 10.248], [4.459, 1.349, 6.715], [10.346, 8.882, 13.041], [0.972, 0.906, 5.438], [6.852, 9.506, 16.83], [0.024, 10.211, 6.016], [2.626, 3.19, 11.758], [4.045, 9.175, 6.485], [6.209, 2.036, 11.315], [6.815, 3.069, 7.494], [0.403, 8.743, 5.495], [2.076, 5.134, 7.855], [9.358, 0.05, 8.706], [3.682, 5.298, 8.077], [0.218, 3.483, 5.302], [10.279, 6.094, 5.612], [7.656, 1.917, 5.375], [5.602, 9.316, 15.733], [9.353, 6.279, 13.093], [0.95, 5.142, 12.091], [5.704, 2.832, 12.607], [0.621, 7.326, 6.235], [4.298, 5.527, 9.573], [5.609, 0.14, 14.836], [4.938, 10.124, 10.23], [6.373, 9.652, 10.864], [2.228, 7.192, 6.025], [9.076, 7.87, 13.016], [4.264, 2.882, 6.186], [7.805, 0.562, 6.24], [8.265, 0.832, 7.785], [9.139, 2.178, 10.724], [6.08, 3.049, 10.031], [6.905, 5.195, 8.965], [6.435, 10.212, 6.236], [4.238, 3.925, 7.443], [0.198, 5.469, 13.523], [4.31, 6.599, 7.324], [3.56, 9.496, 10.641], [3.308, 7.849, 7.034], [2.172, 7.663, 14.604], [1.034, 8.274, 8.894], [9.877, 0.964, 9.914], [7.058, 3.302, 5.923], [7.46, 8.601, 10.354], [5.948, 7.881, 15.095], [5.545, 3.432, 5.306], [0.199, 7.421, 7.82], [9.691, 3.01, 16.704], [4.179, 4.945, 13.813], [8.906, 0.841, 14.892], [4.105, 3.877, 21.23], [0.223, 3.88, 22.705], [5.409, 8.961, 18.573], [5.384, 5.664, 18.632], [5.52, 5.632, 20.748], [2.991, 5.626, 20.942], [2.665, 0.375, 22.753], [1.871, 9.533, 18.347], [6.768, 2.126, 22.331], [10.433, 5.589, 18.57], [8.242, 5.627, 20.943], [6.769, 9.125, 22.331], [4.379, 9.245, 16.804], [1.871, 2.257, 18.316], [7.159, 3.121, 15.214], [7.914, 7.375, 22.755], [5.474, 3.88, 22.703], [5.518, 2.13, 20.745], [2.894, 3.689, 17.29], [1.52, 9.124, 22.332], [7.792, 1.622, 11.46], [9.589, 3.848, 19.098], [1.519, 5.626, 22.333], [4.106, 7.377, 21.232], [8.497, 8.322, 14.489], [2.044, 2.799, 15.71], [1.519, 2.126, 22.331], [0.224, 0.379, 22.704], [6.732, 4.178, 18.372], [9.357, 3.877, 21.231], [9.356, 7.378, 21.231], [0.223, 7.381, 22.707], [0.269, 2.13, 20.747], [0.914, 0.691, 13.974], [6.641, 7.271, 18.112], [4.979, 6.045, 15.212], [7.936, 4.096, 16.756], [2.992, 9.126, 20.943], [9.577, 8.699, 16.768], [7.138, 1.256, 15.626], [7.915, 0.375, 22.754], [4.385, 2.188, 17.045], [0.253, 2.286, 15.054], [4.237, 3.885, 19.112], [2.664, 7.373, 22.755], [2.991, 2.128, 20.942], [6.958, 5.696, 15.823], [8.241, 9.127, 20.943], [0.03, 9.233, 18.521], [2.665, 3.876, 22.756], [9.814, 7.417, 19.14], [9.355, 0.377, 21.23], [4.766, 0.364, 19.039], [5.579, 2.246, 18.589], [9.558, 0.392, 19.113], [4.104, 0.377, 21.23], [5.473, 0.381, 22.704], [0.27, 5.631, 20.748], [8.242, 2.128, 20.941], [5.473, 7.38, 22.706], [10.436, 2.058, 18.387], [0.27, 9.13, 20.747], [4.445, 5.145, 16.904], [0.335, 0.684, 16.682], [6.77, 5.626, 22.332], [5.52, 9.13, 20.748], [1.626, 5.15, 17.807], [1.54, 8.947, 15.4], [7.915, 3.876, 22.755], [10.182, 9.725, 15.025], [9.107, 5.831, 17.048], [4.298, 7.399, 19.113], [7.235, 1.786, 17.541], [10.363, 4.054, 14.194], [2.668, 0.388, 16.808], [4.418, 4.216, 12.104], [7.896, 7.48, 16.397], [1.064, 6.453, 14.46], [2.684, 8.159, 13.162], [3.377, 7.092, 15.478], [1.812, 9.809, 12.113]]}, "notes_on_the_results": {"known_limit": "Where our DFT code holds a lanthanide's 4f shell in the core, it uses pslibrary's PAW files with an added f projector. That projector was set by agreement with VASP, so a repeat in VASP isn't wholly independent. "}, "run_times": ["melt and quench of 2 cells with the learned potential PET-MAD, 64 runs (155 atoms): 2,363 to 4,359 s each on 4 vCPUs (AMD EPYC, Intel Xeon).", "r²SCAN relaxation in our DFT code, 127 runs (155 atoms): 109 to 729 s each on 16 vCPUs (AMD EPYC, Intel Xeon).", "HSE06 single point in our DFT code, 4 runs (155 atoms): 402 to 594 s each on 16 vCPUs (AMD EPYC)."]}